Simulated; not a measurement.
{"material": "amorphous Al₆₁Ba₃₄Si₅ oxynitride with 49% N", "family": "amorphous high-κ oxides", "design": {"base": "Al", "second": "Ba", "second_percent": 34, "third": "Si", "third_percent": 5, "fourth": null, "fourth_percent": 0, "nitrogen": 49}, "nominal_atomic_percent": {"Al": 29.21, "Ba": 16.28, "N": 25.54, "O": 26.58, "Si": 2.39}, "method": "One cell of this glass, which learned potentials quenched from the melt and DFT then relaxed. One cell's values scatter about the glass's. Springs kept the hot anions from pairing. So fast a quench leaves more disorder than a real glass has, and the composition may really crystallise or unmix. VASP then calculated the cells in r²SCAN+rVV10 at one k-point, without spin. A cell counts as relaxed if no force is over 0.15 eV/Å. A learned potential proposes how the ions follow a strain or a field, and directions in which it slides are pinned. That can leave one cell's modulus a fifth too high. The moduli are Voigt's averages, an upper bound. Neighbours are counted within 1.32 times the cation's usual distance to its three nearest anions, and their means are over the cations. The mean bond length averages each kind of bond's median. The formation energy is from the elements' crystals and molecules, whose runs had their own cutoff and k-meshes, with no correction. The electrons' responses are plain r²SCAN's. The spectrum is of independent electrons on a finer mesh, with the empty bands raised by HSE06's shift. Tauc's line is fitted where α is 30,000 to 200,000 per cm, and no gap is given where it ends well below the cells' lowest transitions. The index is at 633 nm, from ε∞ in a finite field, with that spectrum's dispersion.", "check_against_measurements": {"summary": "Against measurements on dense films and bulk glasses of oxides and oxynitrides, this method's mean error, and its root-mean-square error in a change, were: density 1% low and 5% (45 cases); Young's modulus 18% low and 21% (29 cases); index 1% high and 3% (34 cases); dielectric constant κ 3% low and 37% (76 cases); Tauc gap 13% low and 23% (31 cases, and 1 with no value). Over amorphous materials of all sorts, they were 1% high and 2% for 50 bond lengths, and 1% high and 13% for 53 coordination numbers. No formation energy or thermal conductivity was compared.", "properties": {"density": {"bar": "met", "least_change_taken_as_resolved": "12%"}, "Young's modulus": {"bar": "missed, with an error in a change of 21% (23% among films), against a bar of 11% and 64% for predicting no change", "least_change_taken_as_resolved": "26%"}, "refractive index": {"bar": "missed, with an error in a change of 4.1% among films, against a bar of 3.5% and 19% for predicting no change", "least_change_taken_as_resolved": "7%"}, "dielectric constant κ": {"bar": "missed, with an error in a change of 37% (45% among films), against a bar of 15% and 90% for predicting no change", "least_change_taken_as_resolved": "57%"}, "Tauc gap": {"bar": "missed, with an error in a change of 23%, against a bar of 9% and 39% for predicting no change", "least_change_taken_as_resolved": "26%"}, "mean bond length": {"bar": "missed, with an error in a change of 2.7% among films, against a bar of 2% and 22% for predicting no change", "least_change_taken_as_resolved": "4%"}, "mean coordination number": {"bar": "missed, with an error in a change of 13% (15% among films), against a bar of 10% and 69% for predicting no change", "least_change_taken_as_resolved": "17%"}}}, "atoms_in_the_cell": {"Al": 29, "Ba": 16, "N": 25, "O": 26, "Si": 2}, "density_g_per_cm3": 4.161, "youngs_modulus_gpa": 85.107, "mean_coordination": 4.936, "mean_bond_length_angstrom": 2.299, "formation_energy_ev_per_atom": -2.173, "static_dielectric_constant": 13.008, "refractive_index": 1.953, "tauc_gap_ev": 3.65, "bulk_modulus_gpa": 65.012, "shear_modulus_gpa": 33.198, "electronic_dielectric_constant": 3.657, "hse06_gap_between_levels_at_gamma_ev": 2.849, "failures": [], "structure_from_the_learned_potential": {"cubic_cell_side_angstrom": 11.524, "positions_angstrom": {"Al": [[11.255, 5.606, 1.844], [2.833, 1.142, 2.183], [11.251, 8.261, 3.324], [4.653, 10.926, 7.487], [2.138, 10.265, 2.102], [6.476, 0.546, 5.27], [11.057, 4.29, 5.761], [2.355, 1.003, 8.743], [9.111, 8.995, 8.929], [2.12, 7.031, 3.14], [6.02, 9.683, 9.337], [8.009, 9.853, 2.328], [8.878, 3.0, 6.102], [10.343, 6.48, 10.542], [7.51, 7.945, 11.051], [4.592, 4.595, 11.039], [0.396, 1.837, 7.393], [9.609, 3.911, 3.041], [11.176, 6.586, 8.093], [1.323, 3.802, 3.294], [5.964, 9.336, 0.769], [7.888, 1.445, 3.394], [9.648, 3.798, 8.615], [3.369, 4.153, 1.793], [5.413, 6.677, 1.777], [8.566, 7.049, 1.894], [5.106, 0.016, 2.646], [7.068, 9.83, 7.1], [4.217, 2.147, 11.164]], "Ba": [[5.836, 3.95, 3.937], [7.197, 0.619, 0.007], [9.831, 10.789, 5.047], [2.699, 4.941, 6.888], [10.553, 1.425, 1.196], [2.595, 1.141, 5.257], [2.752, 7.476, 11.42], [0.583, 9.939, 8.05], [5.776, 2.757, 7.936], [9.127, 0.757, 8.357], [5.7, 6.573, 8.287], [10.618, 9.261, 0.265], [0.684, 3.801, 10.708], [4.688, 8.929, 4.467], [7.784, 4.28, 0.21], [8.92, 6.742, 5.029]], "N": [[5.769, 7.587, 0.224], [5.291, 9.194, 7.548], [10.546, 7.9, 9.227], [9.452, 4.176, 4.839], [8.445, 2.739, 2.266], [2.848, 2.789, 2.931], [4.357, 0.841, 1.017], [6.061, 1.226, 3.612], [8.809, 6.799, 0.04], [5.604, 3.134, 10.515], [10.614, 5.206, 9.18], [9.412, 8.543, 2.874], [11.2, 6.041, 6.293], [1.296, 8.711, 2.48], [4.946, 4.948, 1.352], [6.099, 10.01, 2.468], [0.211, 6.236, 0.21], [8.092, 1.495, 5.42], [7.385, 8.456, 9.286], [3.375, 11.12, 3.235], [7.879, 9.527, 0.516], [10.581, 3.022, 7.134], [11.341, 3.725, 2.24], [5.249, 10.329, 10.846], [3.4, 0.873, 10.146]], "O": [[1.065, 3.772, 5.034], [2.754, 10.123, 0.357], [5.048, 0.672, 6.335], [9.729, 10.471, 9.742], [2.166, 7.029, 4.986], [1.263, 7.515, 7.433], [2.176, 5.285, 2.52], [9.397, 2.721, 10.056], [5.062, 4.692, 6.383], [6.942, 10.348, 5.434], [11.44, 8.525, 5.169], [1.256, 0.339, 1.804], [8.725, 11.472, 2.727], [3.923, 5.643, 9.803], [3.111, 3.528, 0.101], [0.576, 0.968, 8.979], [0.212, 0.468, 6.303], [3.903, 7.319, 2.632], [8.83, 9.546, 7.209], [2.934, 11.177, 7.714], [6.581, 11.192, 8.381], [9.449, 5.579, 2.362], [6.972, 6.7, 2.731], [2.148, 2.416, 7.632], [0.157, 6.544, 3.315], [8.125, 3.727, 7.607]], "Si": [[3.859, 11.196, 11.278], [0.781, 7.274, 5.844]]}}, "structure_relaxed_by_dft": {"cubic_cell_side_angstrom": 11.491, "positions_angstrom": {"Al": [[11.216, 5.577, 1.856], [2.805, 1.118, 2.157], [11.199, 8.232, 3.337], [4.658, 10.873, 7.491], [2.107, 10.222, 2.099], [6.481, 0.503, 5.27], [11.011, 4.309, 5.748], [2.342, 0.989, 8.704], [9.123, 9.067, 8.989], [2.096, 7.003, 3.109], [5.952, 9.585, 9.323], [7.973, 9.795, 2.333], [8.842, 3.002, 6.096], [10.319, 6.488, 10.524], [7.493, 7.887, 10.995], [4.556, 4.561, 10.983], [0.422, 1.87, 7.315], [9.563, 3.903, 3.046], [11.152, 6.646, 8.08], [1.311, 3.783, 3.297], [5.935, 9.252, 0.78], [7.852, 1.421, 3.377], [9.628, 3.827, 8.598], [3.347, 4.122, 1.784], [5.379, 6.64, 1.746], [8.525, 7.03, 1.875], [5.083, 11.486, 2.637], [7.092, 9.783, 7.166], [4.221, 2.116, 11.129]], "Ba": [[5.907, 3.949, 3.885], [7.24, 0.497, 11.388], [9.823, 10.791, 5.006], [2.7, 4.979, 6.931], [10.514, 1.442, 1.143], [2.7, 1.206, 5.23], [2.757, 7.447, 11.345], [0.573, 9.953, 7.872], [5.713, 2.735, 7.886], [9.117, 0.807, 8.357], [5.773, 6.465, 8.273], [10.682, 9.254, 0.305], [0.697, 3.805, 10.628], [4.627, 8.887, 4.479], [7.746, 4.231, 0.207], [8.839, 6.724, 5.028]], "N": [[5.738, 7.517, 0.161], [5.27, 9.127, 7.556], [10.572, 7.968, 9.253], [9.392, 4.194, 4.841], [8.384, 2.747, 2.282], [2.819, 2.762, 2.913], [4.338, 0.817, 1.01], [6.032, 1.189, 3.624], [8.774, 6.738, 0.025], [5.592, 3.116, 10.455], [10.575, 5.26, 9.132], [9.372, 8.502, 2.88], [11.16, 6.057, 6.286], [1.263, 8.675, 2.465], [4.92, 4.913, 1.325], [6.065, 9.946, 2.471], [0.216, 6.22, 0.226], [8.073, 1.488, 5.414], [7.402, 8.454, 9.23], [3.343, 11.073, 3.218], [7.841, 9.418, 0.538], [10.549, 3.044, 7.12], [11.286, 3.712, 2.255], [5.21, 10.242, 10.836], [3.393, 0.855, 10.108]], "O": [[1.056, 3.781, 5.041], [2.704, 10.08, 0.345], [5.057, 0.635, 6.328], [9.577, 10.549, 9.891], [2.174, 7.019, 4.959], [1.279, 7.52, 7.409], [2.16, 5.261, 2.509], [9.439, 2.767, 10.061], [5.081, 4.732, 6.334], [6.96, 10.277, 5.481], [11.419, 8.533, 5.168], [1.224, 0.323, 1.774], [8.686, 11.428, 2.688], [3.866, 5.571, 9.714], [3.101, 3.488, 0.093], [0.559, 0.954, 8.885], [0.267, 0.535, 6.183], [3.87, 7.31, 2.577], [8.891, 9.672, 7.286], [2.933, 11.137, 7.676], [6.514, 11.155, 8.413], [9.412, 5.571, 2.367], [6.926, 6.666, 2.711], [2.166, 2.436, 7.624], [0.148, 6.522, 3.329], [8.09, 3.702, 7.625]], "Si": [[3.835, 11.142, 11.244], [0.787, 7.26, 5.818]]}}, "run_times": ["melt and quench on the learned potential PET-MAD-S 1.6 (with VASP's single points, to correct its pressure), 6 runs (98 to 103 atoms): 6,532 to 7,240 s each on 4 vCPUs (AMD EPYC).", "r²SCAN+rVV10 relaxation in VASP, 6 runs (98 to 103 atoms): 420 to 907 s each on 16 vCPUs (AMD EPYC, Intel Xeon).", "r²SCAN response to a field in VASP, 4 runs (98 to 103 atoms): 871 to 1,364 s each on 16 vCPUs (AMD EPYC, Intel Xeon).", "r²SCAN+rVV10 force constants in VASP, 4 runs (98 to 103 atoms): 489 to 737 s each on 16 vCPUs (AMD EPYC, Intel Xeon).", "r²SCAN+rVV10 elastic constants in VASP, 6 runs (98 to 103 atoms): 1,033 to 1,671 s each on 16 vCPUs (AMD EPYC).", "HSE06 levels in VASP, 4 runs (98 to 103 atoms): 181 to 297 s each on 16 vCPUs (AMD EPYC, Intel Xeon).", "r²SCAN optical spectrum in VASP, 4 runs (98 to 103 atoms): 629 to 1,316 s each on 16 vCPUs (AMD EPYC, Intel Xeon)."]}